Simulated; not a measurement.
{"formula": "RbCo2Cl6", "space_group": "C2/c", "property": "altermagnetism and spin splitting", "method": {"name": "r²SCAN+U+rVV10 (U = 2.3 eV on Co)", "program": "dft", "known_error": "Its classing of a given order agreed with a second analysis for all 137 antiferromagnets in our tests, and r²SCAN overstated the largest splitting by 40% in the one metal that we set against photoemission (Yang et al., arXiv:2405.12575)."}, "notes": ["These values belong to the calculated collinear order, which may well not be the real one, and another order would have others.", "In the calculated order, spins are opposed in all of the Co–Co pairs at 3.66 Å and in none at 4.96 Å. The real crystal's pattern can be another.", "The remaining notes are on the crystal's structure and ground state.", "In our tests on five chlorides and bromides, the gap in r²SCAN with a U was up to 1.5 eV too narrow.", "r²SCAN+U+rVV10 can choose the wrong magnetic order, or give one to a crystal that really has none."], "caution": "The crystal's structure or ground state is in some doubt; see the notes after the results.", "structure": {"cell": {"a": 12.617, "b": 12.742, "c": 6.513, "beta": 105.37}, "sites": [["Rb", "4e", 0, 0.1623, 0.25], ["Co", "8f", 0.1876, 0.4344, 0.1711], ["Cl", "8f", 0.1321, 0.0587, 0.7098], ["Cl", "8f", 0.1329, 0.299, -0.0407], ["Cl", "8f", 0.1212, 0.4204, 0.4654]], "relaxed_in": "r²SCAN+U+rVV10 (U = 2.3 eV on Co)", "starting_structure": "a calculated one from the Alexandria database"}, "values": {"is_altermagnet": true, "largest_spin_moment_within_a_sphere_μB": 2.64, "wave_type": "d", "mean_splitting_in_the_top_1_eV_of_filled_states_eV": 0.025, "mean_splitting_in_the_bottom_1_eV_of_empty_states_eV": 0.031, "largest_splitting_in_those_filled_states_eV": 0.127, "is_clearly_below_other_sorts_of_order": null, "best_other_order_less_best_altermagnet_meV_per_magnetic_atom": 8.6}, "ground_state": {"method": "r²SCAN+U+rVV10", "program": "dft", "energy_above_hull_meV_per_atom": 140, "magnetic_order": "antiferromagnetic"}, "notes_on_the_results": {"notes": ["It is an altermagnet, of d-wave type. No translation or inversion takes one spin's atoms to the other's, but a twofold rotation does. So the two spins' bands are split, with a sign that changes across two surfaces through Γ. Of the orders that were searched, the best that isn't an altermagnet lies 11 meV per Co higher. That compares the best order of each sort on the structure and k-points of the search's rougher runs, and so leaves out what each gains by relaxing. An order that alternates from cell to cell is no altermagnet. For each of the 5 distinct ways to double the cell, the one that is most like this order was also run, with no atom moved from this order's own relaxed structure. The lowest of those, which alternates across the (001) planes, lies 8.6 meV per Co higher. The energy that is given for the best other order counts the lowest of the doubled cells too.", "The splittings leave out spin–orbit coupling, and are between each band and the same band of the other spin at its k-point. A mean splitting is over a mesh of 251 k-points that is skewed to keep off the planes where symmetry allows no splitting. The largest splitting found in the top 1 eV of the filled states is 0.13 eV, between −0.22 and −0.10 eV from the valence top, at the zone-boundary point k = (0.5, 0.5, 0). Bands are paired in order of energy, which understates a splitting where they cross. Here k is in the reciprocal axes of the conventional cell.", "The remaining notes are on the crystal's structure and ground state.", "The crystal's relaxation moved far from the starting structure."]}, "run_times": {"this_property": ["r²SCAN+U+rVV10 single point with band energies (18 atoms, 81 k-points, bands at 125 k-points, spin-polarised): 89 s on 16 vCPUs (Intel Xeon).", "r²SCAN+U+rVV10 single point, 6 runs (spin-polarised): from 21 s (18 atoms, 64 k-points) to 85 s (36 atoms, 32 k-points) on 16 vCPUs, summing to 4.9 min.", "Together these used 1.7 vCPU-hours."]}}